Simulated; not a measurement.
{"formula": "BP", "space_group": "F-43m", "property": "sound speeds, the Debye temperature, and rough estimates of the thermal conductivity", "method": {"name": "Christoffel's equation for sound, starting from the crystal as relaxed in vdW-DF3-opt2", "program": "VASP 6.6.1", "run_in": "vdW-DF3-opt2", "by_quantity": ["Debye temperature, longitudinal speed of sound, transverse speed of sound: vdW-DF3-opt2, from the elastic constants"], "in_general": "The elastic constants, from strained cells in the ground state's own method, give the speeds and the Debye temperature. Cahill's model gives the conductivity of a glass, and Slack's formula a rough one for the crystal, with no scattering calculated and the anharmonicity guessed from Poisson's ratio. In our test on 51 measured crystals, with r²SCAN's elastic constants, Slack's was typically off by a factor of 2.6, either way. The ground state's own program gives the stresses. Our own scripts fit the elastic constants to them, and apply the published formulas."}, "structure": {"cell": {"a": 4.537}, "sites": [["B", "4a", 0, 0, 0], ["P", "4c", 0.25, 0.25, 0.25]], "relaxed_in": "vdW-DF3-opt2", "starting_structure": "a measured one from the Crystallography Open Database"}, "values": {"longitudinal_sound_speed_of_a_polycrystal_in_km/s": 11.33, "shear_sound_speed_of_a_polycrystal_in_km/s": 7.39, "Debye_mean_of_the_sound_speeds_in_km/s": 8.08, "highest_sound_speed_in_any_direction_in_km/s": 11.79, "lowest_sound_speed_in_any_direction_in_km/s": 6.67, "acoustic_impedance_of_a_polycrystal_in_MRayl": 33.7, "Debye_temperature_from_the_elastic_constants_in_K": 1061, "least_lattice_thermal_conductivity_at_300_K_by_Cahill's_model_in_W/(m_K)": 1.64, "lattice_thermal_conductivity_at_300_K_by_Slack's_formula_in_W/(m_K)": 364.2}, "notes_on_the_results": {"notes": ["Sound, from the elastic constants by VASP's vdW-DF3-opt2: in a polycrystal 11.33 km/s lengthwise and 7.39 in shear, from a bulk modulus of 165 GPa, a shear modulus of 162 GPa and a density of 2.97 g/cm³. Its acoustic impedance is 33.7 MRayl.", "The three waves' speeds in km/s are 10.72, 7.92 and 7.92 along a. Over all directions they range from 6.67 to 11.79.", "Debye temperature: 1061 K, from a mean speed of 8.08 km/s, which is over the single crystal's directions and weights the slowest waves most.", "Cahill's model gives 1.64 W/(m K) at 300 K for the conductivity that its lattice would have as a glass, which is roughly the least that it could have.", "Slack's formula gives 360 W/(m K) at 300 K, for 2 atoms in the primitive cell and a Grüneisen parameter of 1.05, which is only guessed from Poisson's ratio, 0.13. No scattering of phonons was calculated."]}, "run_times": {"this_calculation": ["The learned potential PET-OMat, finite-difference Hessian to precondition DFT's relaxation, 2 runs (2 atoms): 9 s each on 4 vCPUs (AMD EPYC).", "VASP, vdW-DF3-opt2 relaxation in a fixed cell for the elastic constants, 2 runs (2 atoms, 9×9×9 k-mesh, 2 steps): 23 to 37 s each on 16 vCPUs (AMD EPYC).", "Together these used 17 vCPU-minutes."]}}